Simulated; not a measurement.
{"property": "capture of carriers at a defect's level", "host": "4H-SiC", "formula": "SiC", "space_group": "P6_3mc", "defect": "Mg on a site of Si next to P on a site of Si", "symbol": "Mg_Si–P_Si", "level": "(0/-1)", "lies_on": "the quasi-cubic site of Si and the quasi-cubic site of Si", "series": ["Capture at the levels of Mg_Si–P_Si in 4H-SiC", "Capture at the (0/-1) level of Mg_Si in 4H-SiC, alone and with a neighbouring defect", "Capture at the (0/-1) level of P_Si in 4H-SiC, alone and with a neighbouring defect"], "method": "Every value is calculated by DFT, and not measured, in our plane-wave PAW DFT code. Each is under its method's name: the screened hybrid HSE06; DD-r²SCAN, which is r²SCAN with a share of 1/ε∞ = 0.151 of unscreened exact exchange; the middle-range hybrid HISS; or plain r²SCAN, whose gap is too narrow. The cell has 160 sites, on r²SCAN's lattice, with a shifted 2×2×2 k-mesh and smooth cutoffs centred on 390 eV (HSE06, DD-r²SCAN, HISS and r²SCAN). Each charge's start came from a search of many sites, shapes and spins in r²SCAN and HSE06, on an earlier build. HSE06 relaxed those starts. To find two states that a downhill path joins, one charge's structure is then given the other charge and relaxed. Each method relaxed both states at those spins, and followed each along the line through the minima, with closed shells kept unpolarised. Lower electronic states were searched for at both minima's structures, and not at the other points. The points take a looser SCF tolerance than the default, which moved a test's energy by under 0.2 meV. Where the carrier leaves its orbital on the defect, the difference of the two curves is extended as a straight line. Levels have Kumagai and Oba's correction (Phys. Rev. B 89, 195205), and count from that method's own band edges. The ions beyond the cell are added, as a second vibration that a point charge displaces, to the relaxation energies, Huang–Rhys factors, light, barriers and cross-sections. Cross-sections follow Alkauskas, Yan and Van de Walle (Phys. Rev. B 90, 075202), on each method's anharmonic curves. All take HSE06's electron–phonon coupling with the bands within 26 meV of the edge, uncorrected for the cell's charge, and a point charge's Sommerfeld factor at HSE06's harmonic mean mass. That analysis is by our own code. There is no spin–orbit coupling, dispersion term, vibrational entropy or narrowing of the gap by vibrations.", "lab_check": {"result": "This kind missed most of the marks that were set before it was compared with measurements. Only its levels passed. The figures are HSE06's, mostly for Si, Ge and GaN, and no gate oxide or silicon nitride was checked.", "levels": "Passed in HSE06 and DD-r²SCAN, and missed in the other two. 55 of 57 were found, and missed by 0.13 eV on average (10% of the gap), and by up to 0.67. DD-r²SCAN's missed by 0.13, HISS's by 0.18 and r²SCAN's by 0.28. Differences within a host missed by 0.14 eV, which is 90% of their mean size, though those over 0.2 eV had the right sign in 93% of pairs. The only three in oxides (Ga₂O₃ and ZnO) were all about 0.4 eV too shallow (34 to 71% of their depth). HSE06's gaps of GaN and AlN are 8% too narrow, and the other hybrids' 5 to 16% too wide. Oxides' gaps may be further off.", "relaxation_energies": "Missed. 20 were too large by 0.17 eV on average (53% of the measured mean), as an offset and not a factor, and the other hybrids' were larger still. In GaN about 0.07 eV of that comes from how the measured ones are defined. Changes within a host were good to 28%, and those over 0.1 eV had the right sign in 96% of pairs. Ten phonon energies were 37% too low, largely as they leave out the ions beyond the cell.", "light": "Missed. All 16 energies were too low, by 0.45 eV on average (17%; DD-r²SCAN's missed by 12% and HISS's by 11%) and by up to 1.3 in ZnO, though changes over 0.2 eV within a host all had the right sign. Ten widths in GaN were within 11% on average, but their order was unreliable.", "cross_sections": "Missed badly. 30 of 44 got a value. The 16 that release under three times their relaxation energy were off by a median factor of 10, and by up to 10⁵. The other 14 were off by a median factor of about 6,000, and by up to 10¹⁰ or more, nearly all too low, as were all 7 at attractive centres.", "barriers": "Missed. The cross-sections' own had a value for only 11, which missed by 0.02 eV on average, or as much as their size. Of the 16 classical barriers on the curves, 8 were under 0.1 eV, and the rest were 0.12 to 2.3 eV. So a high barrier or a small cross-section here doesn't show that the real capture is slow."}, "known_error": "A random sample, of 69 levels of 25 defects, was repeated in HSE06 in a cell about twice as large, at one k-point. In gaps over 2 eV the levels moved by 0.3% of the gap on average, the relaxation energies by 1.5% of their mean and the barriers by 5% of theirs. In narrower gaps those were 1.3%, 7% and 27%, the last mostly in a few cases. Cross-sections typically moved under twofold, but at worst by over 10⁵ (in Ge). By the later, fuller set of those repeats, about one in nine distances between the minima, and one in seven Huang–Rhys factors, moved by 10% or more. Searching 26 crossings in all coordinates changed their barriers by about 20% of their mean, and lowered 5 by over 0.1 eV. In a small cell, VASP's HSE06 repeated 172 sums of the two relaxation energies to 0.3% of their mean in the wider gaps, and to 0.5% in the narrower. In one more it ended in another electronic state, and was 55% higher. A barrier that rests on an extended curve is rough. Searching 61 defects again, with three times the random moves, found a lower state at 7 of their 183 stable charges (4%).", "definitions": "Q is the mass-weighted distance along the straight line from the higher charge's minimum (x = 0) to the lower's (x = 1). A charge's relaxation energy is its energy at the other's structure above its own minimum. Its phonon energy is from the cell's curvature along Q about that minimum, and its Huang–Rhys factor counts the phonons in its relaxation. A barrier on the curves is the least classical energy at which the two states meet, with the carrier at its band's edge. Tunnelling or a crossing off the line can make a real activation energy far lower, and a repulsive centre's field adds to it. Marcus's is (released − λ)²/4λ, for the mean relaxation energy λ, where the two are within twofold. A capture is inverted if it releases more than the final charge's relaxation energy. Light's energies are vertical ones, between the level and that band's edge. They're given where they lie in the gap and both charges keep the carrier on the defect, and don't show that it glows. A width is at half height, for a Gaussian. It takes one vibration along the line for all those in the cell, and so is narrower than they would give wherever soft and stiff ones both take part. A cross-section is for direct capture by many phonons alone, into one final structure, and is the coefficient over √(3kT/m), with the density-of-states mass. It leaves out capture through excited or hydrogen-like states, other vibrations, Auger capture and light, so a real one can be far larger. The carrier is taken to be in its band, though many oxides trap holes by themselves. A host's atom between the sites, with an empty site beside it, has sometimes just swung aside by about 1 Å, with its bonds whole. A small v is a vacancy.", "notes_with_values_in_HSE06_unless_they_name_another_method": ["Some of these results are doubtful; see the notes after them."], "band_gap_eV": {"HSE06": 3.14, "DD-r²SCAN": 3.5, "HISS": 3.68, "r²SCAN": 2.61}, "level_above_valence_band_eV": {"HSE06": 0.76, "DD-r²SCAN": 0.92, "HISS": 1.03, "r²SCAN": 0.48}, "distance_between_the_minima_u½Å": {"HSE06": 0.75, "DD-r²SCAN": 0.77, "HISS": 0.85, "r²SCAN": 0.64}, "longest_move_of_an_atom_Å": {"HSE06": 0.07, "DD-r²SCAN": 0.07, "HISS": 0.07, "r²SCAN": 0.06}, "part_of_each_relaxation_energy_from_ions_beyond_the_cell_eV": 0.09, "states": [{"charge": 0, "net_spin_μB": 1, "structure_in_HSE06": "One P lies on a 4-fold site of Si, with 4 C at 1.74 to 1.83 Å. One Mg lies on a 4-fold site of Si, with 4 C at 2.06 to 2.19 Å. Those two atoms are 3.10 Å apart.", "relaxation_energy_eV": {"HSE06": 0.33, "DD-r²SCAN": 0.36, "HISS": 0.45, "r²SCAN": 0.21}, "phonon_energy_meV": {"HSE06": 62, "DD-r²SCAN": 63, "HISS": 66, "r²SCAN": 57}, "Huang_Rhys_factor": {"HSE06": 4.6, "DD-r²SCAN": 5.0, "HISS": 6.3, "r²SCAN": 2.9}}, {"charge": -1, "net_spin_μB": 0, "structure_in_HSE06": "One P lies on a 4-fold site of Si, with 4 C at 1.74 to 1.84 Å. Those two atoms are 3.10 Å apart.", "relaxation_energy_eV": {"HSE06": 0.41, "DD-r²SCAN": 0.44, "HISS": 0.51, "r²SCAN": 0.32}, "phonon_energy_meV": {"HSE06": 70, "DD-r²SCAN": 71, "HISS": 72, "r²SCAN": 69}, "Huang_Rhys_factor": {"HSE06": 5.3, "DD-r²SCAN": 5.6, "HISS": 6.6, "r²SCAN": 4.0}}], "electron_capture": {"reaction": "Mg_Si–P_Si(0) + e⁻ → Mg_Si–P_Si(-1)", "centre": "neutral", "energy_released_eV": {"HSE06": 2.38, "DD-r²SCAN": 2.58, "HISS": 2.65, "r²SCAN": 2.12}, "Marcus's_barrier_eV": {"HSE06": "over 2.5", "DD-r²SCAN": "over 2.5", "HISS": 2.43, "r²SCAN": "over 2.5"}, "emitted_light_eV": {"HSE06": 1.97, "DD-r²SCAN": 2.15, "HISS": 2.14, "r²SCAN": 1.81}, "its_width_at_0_K_eV": {"HSE06": 0.44, "DD-r²SCAN": 0.45, "HISS": 0.48, "r²SCAN": 0.4}, "absorbed_light_that_frees_the_carrier_eV": {"HSE06": 2.71, "DD-r²SCAN": 2.94, "HISS": 3.11, "r²SCAN": 2.34}, "doubts_on_the_cross_section": "In HSE06 the capture releases over three times its relaxation energy, where one vibration gives far too little, and other routes usually take over.", "direct_multiphonon_cross_section_at_300_K_cm²": {"HSE06": "under 1e-24", "DD-r²SCAN": "under 1e-24", "HISS": "under 1e-24", "r²SCAN": "under 1e-24"}, "in_HSE06": {"coupling_eV_per_u½Å": 0.019, "coupling_taken_at": "Mg_Si–P_Si(0)", "Sommerfeld_factor_at_300_K": 1.0}}, "hole_capture": {"reaction": "Mg_Si–P_Si(-1) + h⁺ → Mg_Si–P_Si(0)", "centre": "attractive", "energy_released_eV": {"HSE06": 0.76, "DD-r²SCAN": 0.92, "HISS": 1.03, "r²SCAN": 0.48}, "barrier_rests_on_an_extended_curve_in": "HSE06, DD-r²SCAN, HISS and r²SCAN", "barrier_on_the_curves_eV": {"HSE06": "0.1 to 0.2, by where the extension begins"}, "Marcus's_barrier_eV": {"HSE06": 0.1, "DD-r²SCAN": 0.17, "HISS": 0.15, "r²SCAN": 0.05}, "emitted_light_eV": {"HSE06": 0.43, "DD-r²SCAN": 0.56, "HISS": 0.57, "r²SCAN": 0.27}, "its_width_at_0_K_eV": {"DD-r²SCAN": 0.34, "HISS": 0.42}, "absorbed_light_that_frees_the_carrier_eV": {"HSE06": 1.17, "DD-r²SCAN": 1.35, "HISS": 1.54, "r²SCAN": 0.8}, "doubts_on_the_cross_section": "An attractive centre often captures much faster through its hydrogen-like states. A value over 2.6e-14 cm² passes what s-wave scattering allows at 300 K, so it only shows that the capture is very fast.", "direct_multiphonon_cross_section_at_300_K_cm²": {"DD-r²SCAN": 8.6e-15, "HISS": 2.3e-14, "r²SCAN": 8.1e-14}, "its_range_among_the_hybrids_in_decades": 0.4, "in_HSE06": {"coupling_eV_per_u½Å": 0.12, "coupling_taken_at": "Mg_Si–P_Si(0)", "Sommerfeld_factor_at_300_K": 13.0}}, "agreement_between_methods": {"the_level_lies": {"in the gap's lower half": "HSE06, DD-r²SCAN, HISS and r²SCAN"}, "the_lower_barrier_on_the_curves_is": {"the hole's": "DD-r²SCAN, HISS and r²SCAN"}, "the_electron's_capture_is": {"inverted": "HSE06, DD-r²SCAN, HISS and r²SCAN"}, "the_hole's_capture_is": {"inverted": "HSE06, DD-r²SCAN, HISS and r²SCAN"}, "range_of_λ_among_the_hybrids_as_percent_of_its_mean": 28}, "atoms_in_HSE06": {"orbital_that_takes_the_carrier": "By Löwdin's projections at x = 0.5 and one k-point, which can make like atoms differ, it has 50% on C7 (mostly p), 7% on C5 (mostly p), 5% on C9 (mostly p) and 5% on C8 (mostly p), and 8% on the half of the atoms that is furthest from the defect.", "bonds_and_near_distances_that_change_most_Å_from_0_to_-1": ["C7–Mg1 2.188 → 2.078", "Si2–C7 1.866 → 1.816", "C7–Si1 1.849 → 1.801", "C7–Si3 1.855 → 1.811", "C3–Si1 1.915 → 1.941", "C1–Mg1 2.090 → 2.115"], "columns": "atom | place at x = 0, in Å from the defect's middle | move to x = 1, in Å | moments at x = 0 and 1, in μB | Bader charges likewise", "nearest_atoms": ["P1 | 0.77 -1.34 0.00 | -0.01 0.01 -0.01 | 0.00 0.00 | 2.64 2.62", "Mg1 | -0.77 1.34 0.00 | -0.04 -0.02 -0.01 | 0.06 0.00 | 1.63 1.64", "C1 | 0.89 0.26 -0.66 | 0.01 0.01 0.00 | 0.02 0.00 | -2.69 -2.70", "C2 | 2.23 -2.24 -0.58 | 0.00 0.00 0.00 | 0.00 0.00 | -2.65 -2.65", "C3 | -0.73 -2.21 -0.59 | -0.01 0.00 0.00 | 0.00 0.00 | -2.61 -2.60", "C4 | 0.74 -1.35 1.83 | 0.00 0.00 0.00 | 0.00 0.00 | -2.61 -2.61", "C5 | -0.81 3.29 -0.69 | 0.01 0.01 0.00 | 0.04 0.00 | -2.86 -2.89", "C6 | -0.82 1.31 2.07 | 0.01 0.01 0.01 | 0.03 0.00 | -2.87 -2.89", "C7 | -2.56 0.31 -0.70 | 0.05 0.03 0.02 | 0.45 0.00 | -2.44 -2.90", "Si1 | -2.34 -1.37 0.04 | -0.03 0.05 -0.04 | 0.04 0.00 | 2.86 2.87", "Si2 | -2.36 0.42 -2.55 | -0.01 -0.01 0.06 | 0.04 0.00 | 2.86 2.87", "Si3 | -3.92 1.34 0.03 | 0.03 -0.05 -0.03 | 0.04 0.00 | 2.87 2.88", "C8 | -3.87 -2.25 -0.61 | -0.01 -0.02 0.01 | 0.04 0.00 | -2.81 -2.86", "C9 | -5.44 0.43 -0.61 | -0.02 0.00 0.01 | 0.04 0.00 | -2.82 -2.86"]}, "curves_in_HSE06": {"columns": "x | Q in u½Å | the cell's energy in eV above its own minimum, of Mg_Si–P_Si(0) | of Mg_Si–P_Si(-1). Brackets mark a point that the curve leaves out, as one charge's electrons are changing their state there or before it, and a dash one that wasn't obtained.", "points": ["-3.17 | -2.38 | 2.587 | 4.835", "-2.31 | -1.73 | 1.393 | 3.172", "-1.51 | -1.13 | 0.599 | 1.890", "-0.74 | -0.55 | 0.144 | 0.939", "0.00 | 0.00 | 0.000 | 0.320", "0.25 | 0.19 | 0.016 | 0.182", "0.50 | 0.38 | 0.064 | 0.082", "0.75 | 0.56 | 0.141 | 0.021", "1.00 | 0.75 | (0.240) | 0.000", "1.65 | 1.24 | (0.437) | 0.146", "2.32 | 1.74 | – | 0.610", "2.98 | 2.24 | – | 1.411", "3.66 | 2.75 | – | 2.613"]}, "host_crystal": {"primitive_cell_Å": ["3.0779 0.0000 0.0000", "-1.5390 2.6655 0.0000", "0.0000 0.0000 10.0772"], "supercell_matrix": [[0, 4, 0], [2, -1, -1], [-5, -2, 0]], "nearest_image_Å": 12.3, "means_over_directions_in_r²SCAN": {"optical_permittivity": 6.64, "static_permittivity": 10.0, "mean_longitudinal_optical_phonon_meV": 121}, "masses_of_one_band_and_valley_in_HSE06": {"electron": {"density_of_states": 0.35, "harmonic_mean": 0.34}, "hole": {"density_of_states": 1.6, "harmonic_mean": 0.68}}}, "notes_on_the_results": {"notes_with_values_in_HSE06_unless_they_name_another_method": ["In HSE06 the carrier changes its orbital on the defect between the minima. The curves keep to one orbital, so barriers beyond that change are less sure."]}, "run_times": ["HSE06 relaxation and search for lower electronic states in our DFT code, 3 runs (160 atoms): 23 to 30 s each on one H100.", "HSE06 in our DFT code: both charges' relaxations, the points of both curves, and the searches for lower electronic states (160 atoms): 207 s on one H100.", "HSE06 relaxation of the perfect supercell, and band edges in the primitive cell, in our DFT code (160 atoms): 12 s on one H200.", "HSE06 electron–phonon couplings with the band edges in our DFT code (160 atoms): 115 s on one H100.", "DD-r²SCAN in our DFT code: both charges' relaxations, the points of both curves, and the searches for lower electronic states (160 atoms): 260 s on one H100.", "DD-r²SCAN relaxation of the perfect supercell, and band edges in the primitive cell, in our DFT code (160 atoms): 15 s on one H100.", "HISS in our DFT code: both charges' relaxations, the points of both curves, and the searches for lower electronic states (160 atoms): 234 s on one H100.", "HISS relaxation of the perfect supercell, and band edges in the primitive cell, in our DFT code (160 atoms): 33 s on one H200.", "r²SCAN in our DFT code: both charges' relaxations, the points of both curves, and the searches for lower electronic states (160 atoms): 784 s on 32 vCPUs (AMD EPYC 9755).", "r²SCAN relaxation of the perfect supercell, and band edges in the primitive cell, in our DFT code (160 atoms): 17 s on 32 vCPUs (AMD EPYC)."]}